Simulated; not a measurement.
{"fragment": "cyclo[C(CH3)CH2CH2CH2CH]", "formula": "C6H10", "face": "HfSi(210)", "about": "Part of a network of reactions for the thermal atomic layer deposition of HfSi on itself. The slab was cut from the crystal at rev-vdW-DF2's lattice (a = 6.878, b = 3.778, c = 5.234 Å), and is 6.0 Å thick, with its lowest 42% of atoms held and Si outermost. In rev-vdW-DF2 it had the lowest surface energy of 39 endings of 9 low-index faces that aren't polar, each in its smallest cell, at chemical potentials midway between those of the film's equilibria with its two neighbouring solids. In rev-vdW-DF2's tests of this slab with Cl, CO and an adatom, a finer k-mesh than the energies' moved an energy of adsorption by up to 0.004 eV (0.2%), a wider cell (where the site was the same) by 0.009 eV (0.5%), and more held layers by 0.07 eV (4.1%), where the percentages are of those energies' mean size.", "method": "Plane-wave PAW DFT. rev-vdW-DF2 made the structures and vibrations, from starts that learned potentials proposed, and r²SCAN+rVV10, optB88-vdW and RPBE are single points on those structures. optB88-vdW is close kin to rev-vdW-DF2, so their agreement shows little, and RPBE has no dispersion, so it binds large fragments too weakly. A star marks what is adsorbed. Each fragment is alone in its cell on a clean face, where a film that grows is crowded and rough. Energies are electronic, with no zero-point energy unless they say so. The slab is Hf24Si24, with its lowest 20 atoms held, in a cell of 1.07 nm² by 22.5 Å, with a dipole correction. Its k-mesh is 2×2 shifted for structures and 3×3 for energies, which are extrapolated from a Gaussian smearing of 0.2 eV. Each energy had a search for lower electronic states. rev-vdW-DF2's also tested for a magnet, and the other methods have spin only where it found one. Free molecules and solids were relaxed in rev-vdW-DF2 too, in cells and meshes of their own, and each method has one cutoff for them and the slab. Atoms count as bonded within 1.22 times the sum of their covalent radii plus 0.1 Å, and hollows of different stacking aren't told apart. Wavenumbers are with the slab held still, so by the reduced mass the stretch of a bond to one of its atoms is too low, by up to about half where that atom is much the lighter.", "search": "The learned potential PET-MAD relaxed 112 starts, which were made by docking it at random sites. It then tried 96 changes to the lowest. Another learned potential relaxed 144 more starts. DFT relaxed 5 of the proposed structures.", "known_errors": ["Against 9 binding energies of H, O and small molecules on Ru, Rh and Ir, derived from measurements, the mean absolute error was 0.33 eV (29% of the mean size) in rev-vdW-DF2, 0.49 (43%) in r²SCAN+rVV10, 0.33 (29%) in optB88-vdW and 0.29 (25%) in RPBE. In rev-vdW-DF2, all of them were too strong. RPBE's error is mostly that of NH₃ and two alkanes, which it binds too weakly or not at all. In rev-vdW-DF2, 7 differences between them of over 0.2 eV (0.61 on average) were 25% off, and 100% had the right sign. So rev-vdW-DF2 missed our pass mark (0.2 eV and 25%, with differences under 50% off and 85% right in sign). Trends between faces are barely tested. No measured case had a halogen, a precursor or a large ligand, or was on Mo or a compound.", "A random 75 early fragments were searched again, about three times as hard and from another seed. In rev-vdW-DF2 that found a state over 0.1 eV lower (3% of a mean formation energy) in 6 of them, by at most 0.8 eV. The larger ones among them had had about 50 to 65 starts on PET-MAD, where later ones have 112."], "adsorption_energy_eV": {"reaction": "cyclo[C(CH3)CH2CH2CH2CH](g) → cyclo[C(CH3)CH2CH2CH2CH]*", "rev-vdW-DF2": -0.93, "r²SCAN+rVV10": -1.0, "optB88-vdW": -1.01, "RPBE": 0.13, "range": "1.14 eV, 149% of their mean size (0.08 eV without RPBE)", "signs": "differ, but only by RPBE's"}, "formation_energy_eV": {"reaction": "6 CH4(g) → cyclo[C(CH3)CH2CH2CH2CH]* + 7 H2(g)", "rev-vdW-DF2": 4.31, "r²SCAN+rVV10": 4.94, "optB88-vdW": 4.23, "RPBE": 6.11, "range": "1.88 eV, 38% of their mean size (0.71 eV without RPBE)", "signs": "agree"}, "desorption": {"about": "Whole, by detailed balance with an ideal gas, assuming that every collision sticks with no barrier, on 15 sites a nm². It may react sooner. The adsorbate's atoms vibrate harmonically on a rigid slab, with imaginary modes and those under 50 cm⁻¹ raised to that, which understates the entropy of what is loosely bound.", "°C": [200, 300, 400], "rev-vdW-DF2_zero_point_change_on_adsorbing_eV": 0.01, "free_energy_of_adsorption_at_10_Pa_eV": {"rev-vdW-DF2": [0.35, 0.61, 0.86], "r²SCAN+rVV10": [0.29, 0.54, 0.8], "optB88-vdW": [0.28, 0.53, 0.79]}, "log10_rate_constant_per_s": {"rev-vdW-DF2": [7.7, 9.3, 10.3], "r²SCAN+rVV10": [7.0, 8.7, 9.9], "optB88-vdW": [6.9, 8.6, 9.8], "range": [0.8, 0.7, 0.5]}, "unbound_at_this_structure_or_too_weakly_bound_for_a_rate_in": ["RPBE"]}, "in_rev-vdW-DF2": {"bonded": "C to 1 Hf", "bonds_to_the_slab_Å": {"C6–Hf(s)": [2.78]}, "own_bonds_Å": {"C1–C5": 1.49, "C5–C6": 1.36, "C6–C8": 1.52, "C8–C11": 1.54, "C5–C14": 1.51, "C11–C14": 1.54}, "bader_charge_e": -0.09, "bader_charges_e": {"C1": 0.01, "C5": -0.06, "C6": -0.18, "C8": 0.04, "C11": 0.04, "C14": 0.03}, "work_function_eV": {"clean": 4.4, "with_it": 3.67}, "d_band_centre_of_the_bonded_atoms_when_clean_eV": 1.36, "largest_move_of_a_slab_atom_Å": 0.14, "wavenumbers_cm-1": "41 52 56 92 131 145 216 230 275 326 429 556 617 780 792 843 867 892 917 960 988 1005 1039 1100 1124 1188 1203 1234 1263 1270 1311 1350 1403 1407 1416 1431 1435 1566 2879 2891 2898 2903 2944 2951 2973 3001 3018 3063", "poses_and_their_eV_above_it_on_the_structures_mesh": [["C to 1 Hf", 0.0], ["no bond to the slab", 0.0], ["no bond to the slab", 0.02]], "structure_Å": "C1 0.00 0.00 2.72; H2 0.73 0.67 2.23; H3 -0.99 0.16 2.28; H4 -0.04 0.31 3.78; C5 0.42 -1.43 2.67; C6 -0.37 -2.52 2.45; H7 -1.45 -2.45 2.29; C8 0.30 -3.79 2.93; H9 -0.10 -4.04 3.93; H10 0.14 -4.67 2.29; C11 1.79 -3.38 3.03; H12 2.34 -3.92 3.81; H13 2.28 -3.60 2.06; C14 1.75 -1.86 3.25; H15 1.73 -1.61 4.33; H16 2.61 -1.33 2.82; Hf(s) -0.09 -2.24 -0.30"}, "run_times": ["a search for a fragment's poses with the learned potential PET-MAD (64 atoms): 332 s on 16 vCPUs (AMD EPYC).", "relaxations with a learned potential, and not DFT (64 atoms): 11 s on one shared H100.", "rev-vdW-DF2 relaxation of a slab, 6 runs (48 to 64 atoms): 69 to 364 s each on 16 vCPUs (AMD EPYC, Intel Xeon).", "rev-vdW-DF2 single point on a slab, with a search for lower electronic states, 4 runs (48 to 64 atoms): 25 to 797 s each on 16 vCPUs (Intel Xeon).", "r²SCAN+rVV10 single point on a slab, with a search for lower electronic states, 2 runs (48 to 64 atoms): 90 to 230 s each on 16 vCPUs (AMD EPYC, Intel Xeon).", "optB88-vdW single point on a slab, with a search for lower electronic states, 2 runs (48 to 64 atoms): 50 to 58 s each on 16 vCPUs (AMD EPYC, Intel Xeon).", "RPBE single point on a slab, with a search for lower electronic states, 2 runs (48 to 64 atoms): 24 to 36 s each on 16 vCPUs (AMD EPYC).", "rev-vdW-DF2 force constants of an adsorbate by finite differences in the DFT code, 3 runs (64 atoms): 426 to 577 s each on 16 vCPUs (AMD EPYC, Intel Xeon)."]}